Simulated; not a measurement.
{"formula": "MnSiO3", "space_group": "P2_1/c", "property": "relaxed structure and ground state", "method": {"name": "r²SCANh", "program": "dft", "in_general": "The crystal is relaxed with density functional theory in a plane-wave PAW code, using r²SCANh, a hybrid of r²SCAN with a tenth of exact exchange, with spin. DFT starts from a learned potential's guess (PET-MAD or PET-OMat) where that lies near the starting structure, and from the starting structure too where the guess goes far. A few collinear magnetic orders are tried wherever a moment survives, and the relaxation keeps the starting symmetry unless such an order lowers it. All this is at 0 K, for perfectly ordered crystals, without zero-point energy, spin–orbit coupling, a Hubbard U or long-range dispersion forces. Here r²SCAN relaxes each crystal first and searches its magnetic orders. r²SCANh then relaxes it again on a coarser k-mesh, and its energy is corrected to the usual mesh by the change that r²SCAN shows between the two. That leaves an error of about 2 meV per atom in an insulator, and up to 20 in a metal. Where both functionals give a crystal no moments and a gap of over 0.15 eV, and r²SCAN shows that the coarser mesh displaces its structure, that is corrected in the same way."}, "structure": {"cell": {"a": 9.548, "b": 9.232, "c": 5.322, "beta": 102.51}, "sites": [["Mn", "4e", 0.2492, 0.0071, 0.4837], ["Mn", "4e", 0.249, 0.6473, 0.4865], ["Si", "4e", 0.0506, 0.1658, 0.7959], ["Si", "4e", 0.4539, 0.1637, 0.2383], ["O", "4e", 0.1013, 0.2159, 0.0996], ["O", "4e", 0.1231, 0.6605, 0.772], ["O", "4e", 0.1295, 0.0175, 0.755], ["O", "4e", 0.3727, 0.6629, 0.1991], ["O", "4e", 0.3796, 0.0076, 0.2226], ["O", "4e", 0.396, 0.2447, 0.4725]], "relaxed_in": "r²SCANh", "starting_structure": "a measured one from the Crystallography Open Database", "before_relaxation": {"space_group": "P2_1/c", "cell": {"a": 9.627, "b": 9.179, "c": 5.298, "beta": 103.29}, "sites": [["Mn", "4e", 0.2465, 0.0181, 0.4757], ["Mn", "4e", 0.249, 0.6507, 0.4809], ["Si", "4e", 0.0498, 0.1646, 0.805], ["Si", "4e", 0.4569, 0.1615, 0.2431], ["O", "4e", 0.1017, 0.2106, 0.1166], ["O", "4e", 0.1226, 0.659, 0.768], ["O", "4e", 0.1294, 0.0185, 0.7544], ["O", "4e", 0.3709, 0.6587, 0.1921], ["O", "4e", 0.3794, 0.0058, 0.2156], ["O", "4e", 0.3976, 0.2367, 0.4846]]}}, "values": {"volume_Å3_per_atom": 11.45, "density_g_per_cm3": 3.8, "formation_energy_eV_per_atom": -2.681, "band_gap_eV": 3.77, "least_direct_gap_eV": 3.77, "magnetic_order": "antiferromagnetic", "net_spin_moment_μB_per_formula_unit": 0.0, "largest_atomic_spin_moment_μB": 4.22}, "measured": ["Measured at an unlisted temperature: a = 9.627 Å, b = 9.179 Å, c = 5.298 Å and β = 103.29° (Tokonami et al., Mineralogical Journal 9, 424, 1979; COD 1544671). That crystal was made under high pressure. The relaxed volume is 0.5% larger. In the measured cell, the relaxed fractional coordinates put every atom within 0.11 Å of its measured place."], "notes_on_the_results": {"notes": ["Relaxed MnSiO₃: space group P2_1/c, 40 atoms in the primitive cell, 11.45 Å³ per atom, 3.80 g/cm³", "Neighbours: Mn1 has 6 O (4 at 2.03 to 2.14, 1 at 2.61 and 1 at 2.94 Å) and 1 Si at 2.95 Å [1 more O at 3.05 Å]. Mn2 has 6 O at 2.12 to 2.30 Å [MnO₆ octahedron, angles 79 to 98°]. Si1 and Si2 have 4 O at 1.60 to 1.66 Å [SiO₄ tetrahedron, angles 103 to 116°]. O1 has 2 Si at 1.65 and 1.66 Å (138° apart) and 1 Mn at 2.94 Å. O2 and O4 have 1 Si at 1.62 Å and 3 Mn at 2.13 to 2.30 Å. O3 and O5 have 1 Si at 1.60 Å and 2 Mn at 2.03 to 2.13 Å. O6 has 2 Si at 1.64 and 1.65 Å (141° apart) and 1 Mn at 2.61 Å. The shortest Mn–Mn distance is 3.01 Å and Si–Si 3.08 Å.", "DFT ends in this structure both from the starting structure and from a learned potential's guess. Those two relaxations were in r²SCAN, from whose result r²SCANh went on.", "Formation energy: −2.681 eV per atom, from antiferromagnetic δ-Mn (space group Im-3m, not its usual form), Si (space group Fd-3m) and O₂ molecules.", "Magnetism: antiferromagnetic, with no net moment. Spins are opposed in all of the Mn1–Mn2 pairs at 3.01 Å and in all at 3.03 Å. The moments within atomic spheres, whose radii are about 0.4 of each atom's shortest bond and so grow with it, are Mn1 ±4.09, Mn2 ±4.22 μB. r²SCAN searched the magnetic orders from 63 collinear starts, and its best with opposed spins was then relaxed in r²SCANh, as were parallel spins. In r²SCANh it lies 18.1 meV per Mn below them. In r²SCAN itself, the best order with opposed spins lies 27 meV per Mn below parallel spins.", "r²SCAN had relaxed the crystal to 11.57 Å³ per atom.", "Band gap (r²SCANh): 3.77 eV, direct, at Γ. On this structure r²SCAN's gap is 2.65 eV, and direct."]}, "run_times": {"this_calculation": ["The learned potential PET-OMat, first guess at the structure, which DFT may not use (40 atoms): 13 s on 4 vCPUs (Intel Xeon).", "r²SCAN single point, 22 runs (spin-polarised): from 18 s (40 atoms, 12 k-points) to 5.0 min (40 atoms, 84 k-points) on 4 vCPUs, summing to 23 min.", "r²SCAN single point, 49 runs (spin-polarised): from 6 s (40 atoms, 16 k-points, light settings) to 53 s (40 atoms, 84 k-points) on 16 vCPUs, summing to 13 min.", "r²SCAN single point, 3 runs (spin-polarised, light settings): from 3 s (80 atoms, 8 k-points) to 4 s (40 atoms, 54 k-points) on one H100 GPU, summing to 11 s.", "r²SCAN relaxation, 8 runs (40 atoms, spin-polarised): from 12 s (16 k-points, 5 steps) to 3.2 min (24 k-points, 17 steps) on 16 vCPUs, summing to 9.7 min.", "r²SCAN relaxation (40 atoms, 20 k-points, spin-polarised, 2 steps): 4 s on one H100 GPU.", "r²SCAN relaxation (40 atoms, 20 k-points, spin-polarised, 2 steps): 52 s on 4 vCPUs (Intel Xeon Platinum 8375C).", "r²SCANh single point, 3 runs (40 atoms, spin-polarised): from 72 s (12 k-points) to 1.7 min (20 k-points) on 16 vCPUs (AMD EPYC), summing to 4.3 min.", "PBEsol+U single point, 2 runs (40 atoms, 6 k-points, spin-polarised): 10 to 16 s each on 4 vCPUs.", "r²SCANh single point, 2 runs (40 atoms, 12 k-points, spin-polarised): 4.2 to 5.8 min each on 16 vCPUs (AMD EPYC).", "r²SCANh relaxation, 2 runs (40 atoms, 12 k-points, spin-polarised): 3.9 min (6 steps) and 4.3 min (11 steps) on 16 vCPUs.", "r²SCAN single point with band energies, 2 runs (40 atoms, 84 k-points, spin-polarised): 61 s (bands at 5 k-points) and 3.0 min (bands at 66 k-points) on 16 vCPUs (Intel Xeon).", "Together these used 15 vCPU-hours and 15 s of an H100."]}}